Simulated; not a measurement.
{"formula": "Ba3Au8Ga3", "space_group": "C2/m", "property": "plasma frequency and Fermi velocity", "method": {"name": "r²SCAN", "program": "The DFT code and BoltzTraP2 26.3.1", "known_error": "In our tests on 28 metals, its plasma frequencies missed the measured ones by 13% in the median and were mostly too high, most of all in the magnets Fe and FeSn, at 1.7 and 2.6 times the measured."}, "notes": ["BoltzTraP2 interpolated the bands from 1376 irreducible k-points. The sums over the Fermi surface are at 300 K, without spin–orbit coupling. The plasma frequency is Drude's, unscreened. All electrons are taken to have one mean free path λ, which isn't calculated. Correlations that make electrons heavier are left out."], "values": {"plasma_frequency_eV": 3.36, "rms_fermi_velocity_1e5_m_per_s": 4.46, "resistivity_times_mean_free_path_1e-16_ohm_m2": 21.9, "lowest_plasma_frequency_eV": 2.6, "highest_plasma_frequency_eV": 4.08, "resistivity_times_mean_free_path_along_best_axis_1e-16_ohm_m2": 15.2, "resistivity_times_mean_free_path_along_worst_axis_1e-16_ohm_m2": 33.4}, "structure": {"cell": {"a": 17.297, "b": 4.577, "c": 9.616, "beta": 119.75}, "sites": [["Ba", "2a", 0, 0, 0], ["Ba", "4i", 0.2964, 0, 0.3412], ["Au", "4i", 0.1019, 0, 0.3808], ["Au", "4i", 0.1433, 0, 0.8556], ["Au", "4i", 0.3614, 0, 0.7573], ["Au", "4i", 0.4767, 0, 0.2911], ["Ga", "2c", 0, 0, 0.5], ["Ga", "4i", 0.3229, 0, 0.9903]], "relaxed_in": "r²SCAN", "starting_structure": "a calculated one from the Alexandria database"}, "ground_state": {"method": "r²SCAN", "program": "dft", "energy_above_hull_meV_per_atom": 62, "magnetic_order": "none"}, "notes_on_the_results": {"notes": ["The plasma frequency is 4.08 eV along b, 3.22 at 19° from c and 2.60 at 19° from the normal to the bc plane, with a root mean square of 3.36. On their own k-mesh, these sums have 0.51 states per eV and atom at the Fermi level.", "The resistivity times λ is 15.2 × 10⁻¹⁶ Ω m² along b, 24.2 at 19° from c and 33.4 at 19° from the normal to the bc plane, with a harmonic mean of 21.9."]}, "run_times": {"this_property": ["r²SCAN single point with band energies, 8 runs (14 atoms, 144 k-points): from 29 s (bands at 64 k-points) to 1.9 min (bands at 688 k-points) on 16 vCPUs (Intel Xeon), summing to 9.0 min.", "BoltzTraP2, band interpolation and Boltzmann transport, 4 runs (14 atoms, 7 bands): from 3 s (64 irreducible k-points) to 13 s (1,376 irreducible k-points) on 4 vCPUs (AMD EPYC), summing to 28 s.", "Together these used 2.4 vCPU-hours."]}}